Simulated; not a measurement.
{"step": "Al(CH3)2* + ScI3* → Al(CH3)2I* + ScI2*", "face": "Al₃Sc(111)", "about": "Part of a network of reactions for the thermal atomic layer deposition of Al3Sc on itself. The slab was cut from the crystal at rev-vdW-DF2's lattice (a = 4.094 Å), and is 7.3 Å thick, with its lowest 50% of atoms held and Al and Sc outermost. In rev-vdW-DF2 it had the lowest surface energy of 9 endings of 5 low-index faces that aren't polar, each in its smallest cell, at chemical potentials midway between those of the film's equilibria with its two neighbouring solids. In rev-vdW-DF2's tests of this slab with Cl, CO and an adatom, a finer k-mesh than the energies' moved an energy of adsorption by up to 0.03 eV (2.3%), a wider cell (where the site was the same) by 0.04 eV (2.8%), and more held layers by 0.11 eV (7.6%), where the percentages are of those energies' mean size.", "method": "Plane-wave PAW DFT in our DFT code. rev-vdW-DF2 made the structures and vibrations, from starts that learned potentials proposed, and r²SCAN+rVV10, optB88-vdW and RPBE are single points on those structures. optB88-vdW is close kin to rev-vdW-DF2, so their agreement shows little, and RPBE has no dispersion, so it binds large fragments too weakly. A star marks what is adsorbed. Each fragment is alone in its cell on a clean face, where a film that grows is crowded and rough. Energies are electronic, with no zero-point energy unless they say so. The slab is Al48Sc16, with its lowest 32 atoms held, in a cell of 1.16 nm² by 25 Å, with a dipole correction. Its k-mesh is 2×2 shifted for structures and 3×3 shifted for energies, which are extrapolated from a Gaussian smearing of 0.2 eV. Each energy had a search for lower electronic states. rev-vdW-DF2's also tested for a magnet, and the other methods have spin only where it found one. Wavenumbers are with the slab held still, so by the reduced mass the stretch of a bond to one of its atoms is too low, by up to about half where that atom is much the lighter. Reactants and products are each at their lowest found, and apart, from runs that aren't among those timed here. For a metal complex that any cycle doses, a whole silane, H2, O2, O3 and N2O, that is only among the forms in which it lands from the gas. Atoms count as bonded within 1.22 times the sum of their covalent radii plus 0.1 Å, and hollows of different stacking aren't told apart.", "search": "The learned potential PET-MAD began 36 scans and 80 guesses with the bonds half made, and refined the lowest, which it also tried at 24 other places. Another learned potential climbed from 32 copies of the lowest tops. DFT tried 2 of the lowest paths, and a lower one may exist. Moves between sites and conformers are taken to be faster than the step. One calculator jumped between all these structures, which is the likely cause of any warning on its trajectory's energy.", "known_errors": ["Against 15 barriers of small molecules on Ru, Rh, Ir and NiAl, derived from measurements (three are those of functionals that match molecular beams, one of them RPBE), the mean absolute error was 0.41 eV (46% of the mean size) in rev-vdW-DF2, 0.50 (55%) in r²SCAN+rVV10, 0.35 (39%) in optB88-vdW and 0.16 (18%) in RPBE. On average rev-vdW-DF2 put the 7 from the gas 0.56 eV (77%) too low, the 5 splittings on the surface 0.29 eV (31%) too low and the 3 recombinations 0.28 eV (22%) too high. In rev-vdW-DF2, 29 differences between them of over 0.2 eV (0.87 on average) were 58% off, and 86% had the right sign. So rev-vdW-DF2 missed our pass mark (0.2 eV and 25%, with differences under 50% off and 85% right in sign). RPBE met it. Trends between faces are barely tested. No measured case had a halogen, a precursor or a large ligand, or was on Mo or a silicide.", "In all 26 whole reactions that were checked against tabulated enthalpies (of metal halides, carbonyls and RuO₄), all four methods put the way from the gaseous precursor to the film too far uphill, by a mean 1.6 to 1.9 eV a molecule (47% to 57% of the mean size). Their spread doesn't show this error, and how it's shared among the steps is unknown.", "A random 162 steps were searched again on PET-MAD alone, about three times as hard and from another seed. In rev-vdW-DF2 its top was over 0.1 eV lower (about 14% of a typical barrier) in 24, and that much higher in 11. Only 10 of the lower ones were converged saddles that lead to the products, and those were at most 0.5 eV lower.", "As a test of the program alone, VASP made r²SCAN+rVV10 single points on the same structures for 1099 steps of smaller fragments without spin. Its barriers differed from our DFT code's by a mean 0.004 eV (0.6% of their mean size), and by at most 0.03."], "outcome": "The top is a saddle that was converged on DFT's forces, with a negative curvature along its mode. DFT relaxations from its two sides gave the structures before and after it. Those could stop at 0.05 eV/Å, so either may be a shelf and no true minimum. It's the highest point of a path of several stages, not all of which DFT followed.", "top_above_the_reactants_eV": {"rev-vdW-DF2": 0.52, "r²SCAN+rVV10": 0.51, "optB88-vdW": 0.55, "RPBE": 0.68, "range": "0.17 eV, 30% of their mean size (0.04 eV without RPBE)"}, "reaction_energy_eV": {"rev-vdW-DF2": 0.99, "r²SCAN+rVV10": 1.05, "optB88-vdW": 0.98, "RPBE": 0.87, "range": "0.18 eV, 19% of their mean size (0.07 eV without RPBE)", "signs": "agree"}, "rates": {"about": "By transition-state theory, at kT/h over the highest in free energy of the top and the two sides, with no tunnelling, diffusion or count of equivalent paths. Where two fragments meet, a constant is per site, and is to be multiplied by both coverages. The adsorbate's atoms vibrate harmonically on a rigid slab, with imaginary modes and those under 50 cm⁻¹ raised to that, which understates the entropy of what is loosely bound.", "°C": [200, 300, 400], "forward": {"rev-vdW-DF2_zero_point_change_to_the_top_eV": 0.01, "rev-vdW-DF2_prefactor_over_the_top_at_300_°C_per_s": "5.7e+11", "log10_rate_constant_per_s": {"rev-vdW-DF2": [2.6, 4.6, 5.9], "r²SCAN+rVV10": [2.0, 4.0, 5.5], "optB88-vdW": [2.7, 4.6, 6.0], "RPBE": [3.8, 5.6, 6.6], "range": [1.8, 1.6, 1.1], "range_without_RPBE": [0.7, 0.6, 0.5]}}, "backward": {"rev-vdW-DF2_zero_point_change_to_the_top_eV": 0.01, "rev-vdW-DF2_prefactor_over_the_top_at_300_°C_per_s": "3.8e+11", "log10_rate_constant_per_s": {"rev-vdW-DF2": [13.0, 13.1, 13.1], "r²SCAN+rVV10": [13.0, 13.1, 13.1], "optB88-vdW": [13.0, 13.1, 13.1], "RPBE": [13.0, 13.1, 12.9], "range": [0.0, 0.0, 0.2], "range_without_RPBE": [0.0, 0.0, 0.0]}}}, "in_rev-vdW-DF2": {"apart": {"Al(CH3)2*": "Al to 2 Al and 1 Sc; C to 1 Sc", "ScI3*": "Sc to 3 Al; I to 1 Sc (×3)", "Al(CH3)2I*": "Al to 2 Al and 1 Sc; I to 1 Sc", "ScI2*": "Sc to 3 Al; I to 1 Sc (×2)"}, "along_the_path": {"before": {"eV_against_the_top_on_the_structures_mesh": -0.05, "parting_Sc10–I13_Å": 3.11, "forming_Al1–I13_Å": 2.82, "bonded": "Al to 2 Al and 1 Sc; Sc to 3 Al; I to 1 Al and 1 Sc; I to 1 Sc (×2)"}, "top": {"eV_against_the_top_on_the_structures_mesh": 0.0, "parting_Sc10–I13_Å": 3.78, "forming_Al1–I13_Å": 2.75, "bonded": "Al to 2 Al and 1 Sc; Sc to 3 Al; I to 1 Al and 1 Sc; I to 1 Sc (×2)"}, "after": {"eV_against_the_top_on_the_structures_mesh": -0.21, "parting_Sc10–I13_Å": 4.96, "forming_Al1–I13_Å": 2.79, "bonded": "Al to 2 Al and 1 Sc; Sc to 3 Al; I to 1 Sc (×3)"}}, "at_the_top": {"bonds_to_the_slab_Å": {"Al1–Al(s)": [2.83, 2.99], "Al1–Sc(s)": [3.21], "Sc10–Al(s)": [2.85, 2.87, 2.94], "I11–Sc(s)": [2.99], "I11–Al(s)": [3.19], "I12–Sc(s)": [3.0], "I13–Sc(s)": [2.99]}, "own_bonds_Å": {"Al1–C2": 2.12, "Al1–C6": 1.98, "Al1–Sc10": 2.96, "C2–Sc10": 2.4, "H4–Sc10": 2.21, "Sc10–I11": 2.93, "Sc10–I12": 2.84, "Al1–I13": 2.75}, "bader_charge_e": -0.45, "bader_charges_e": {"Al1": 1.48, "C2": -0.74, "C6": -0.7, "Sc10": 1.46, "I11": -0.62, "I12": -0.64, "I13": -0.69}, "work_function_eV": {"clean": 4.43, "with_it": 4.27}, "d_band_centre_of_the_bonded_atoms_when_clean_eV": 1.95, "largest_move_of_a_slab_atom_Å": 0.28, "wavenumbers_cm-1": "28i 24 33 38 50 53 72 77 81 90 105 115 137 142 164 178 196 200 231 239 353 447 593 613 647 657 711 1166 1229 1367 1389 1396 1423 2813 2915 2964 2988 3004 3014", "structure_Å": "Al1 0.00 0.00 2.41; C2 0.44 1.42 3.93; H3 -0.43 2.06 4.09; H4 1.34 1.98 4.29; H5 0.39 0.60 4.66; C6 -1.52 -0.93 3.29; H7 -1.69 -1.93 2.87; H8 -1.34 -1.03 4.37; H9 -2.45 -0.35 3.15; Sc10 1.74 2.38 2.15; I11 0.06 4.74 2.57; I12 4.26 3.43 2.96; I13 2.39 -1.27 2.89; Sc(s) 1.76 -1.12 -0.03; Al(s) -1.13 -1.19 -0.08; Al(s) 0.25 1.34 -0.07; Al(s) 1.80 3.84 -0.30; Al(s) 3.21 1.35 -0.18; Sc(s) -1.08 3.89 -0.07; Al(s) 0.30 6.50 -0.09; Sc(s) 4.63 3.85 0.01"}}, "notes": ["In rev-vdW-DF2, r²SCAN+rVV10, optB88-vdW, RPBE the top lies below the reactants or the products, so the barrier is only the rise to the higher of those."], "run_times": ["a search for a fragment's poses with the learned potential PET-MAD (73 atoms): 582 s on 16 vCPUs (AMD EPYC).", "a search for a step's saddles with the learned potential PET-MAD (77 atoms): 3,976 s on 16 vCPUs (AMD EPYC).", "rev-vdW-DF2 search for a saddle and its ends in our DFT code, with the learned potential PET-MAD choosing the steps, 2 runs (77 atoms): 657 to 1,621 s each on 16 vCPUs (AMD EPYC).", "rev-vdW-DF2 relaxation of a slab in our DFT code (64 atoms): 17 s on 16 vCPUs (AMD EPYC).", "rev-vdW-DF2 single point on a slab in our DFT code, with a search for lower electronic states, 3 runs (64 to 77 atoms): 14 to 181 s each on 16 vCPUs (AMD EPYC).", "r²SCAN+rVV10 single point on a slab in our DFT code, with a search for lower electronic states, 2 runs (64 to 77 atoms): 59 to 120 s each on 16 vCPUs (AMD EPYC).", "optB88-vdW single point on a slab in our DFT code, with a search for lower electronic states, 2 runs (64 to 77 atoms): 23 to 40 s each on 16 vCPUs (AMD EPYC).", "RPBE single point on a slab in our DFT code, with a search for lower electronic states, 2 runs (64 to 77 atoms): 12 to 74 s each on 16 vCPUs (AMD EPYC).", "searches for saddles and their ends with a learned potential, and not DFT (77 atoms): 8 s on one shared H100.", "rev-vdW-DF2 force constants of an adsorbate by finite differences in our DFT code, 3 runs (77 atoms): 239 to 415 s each on 16 vCPUs (AMD EPYC)."]}